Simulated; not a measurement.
{"series": "Exchange of hydroxide, oxide or water for H₃PO₄, to give V(V) with n × phosphate, at a net charge of +1", "what_changes": "the number of ligands, n", "about": "These values are gathered from the members' own records, and the series may have further members that aren't given here. A pair of members is compared in the methods that have both. The methods disagree on it if two put it in opposite orders, each by more than any stated margin, and it's otherwise too close to tell if one is within that margin. Signs are counted likewise. A percentage is null where the mean size is within the margin. Agreement between methods doesn't show that they're right.", "quantities": [{"quantity": "log₁₀ K of exchange, with 12 outer waters", "methods_and_checks": ["Single points in def2-TZVPD and SMD water, with any CCSD(T) in a local approximation (DLPNO) and near its basis limit, on B3LYP-D4's structures and vibrations of the lowest forms that a learned potential proposed, at 25 °C. Any CCSD(T) has ωB97M-V's outer waters. All methods share their arrangements, which scatter by about 6 kJ/mol a solute, so small differences between members may be chance. We found too few measured constants of this sort to check it. As a rough guide, this is the check of our binding constants. Against 553 binding constants that were measured, or follow from measured constants, ωB97M-V's values with 12 outer waters were 2.5 powers of ten off on average (50% of their mean size), with a mean error of +1.8.", {"for": ["n = 1"], "about": "The local approximation can err more for a metal's oxo ions than for other species. On seven such reactions it was within 0.04 eV of canonical CCSD(T) for four, and off by 1.0, 2.2 and 2.3 powers of ten for the rest, the last being for HMnO₄'s pKa with no outer waters, which it puts at −2.0 against the canonical −4.3 (about 50% off)."}], "members": [{"member": "n = 1", "note": "[VO₂(H₂O)₄]⁺ + H₃PO₄ ⇌ [VO₂(H₃PO₄)(H₂O)₃]⁺ + H₂O. Its record lists a doubt.", "ωB97M-V": -3.2, "PBE0-D3(BJ)": -2.9, "r²SCAN-D4": -4.1}, {"member": "n = 2", "note": "[VO₂(H₃PO₄)(H₂O)₃]⁺ + H₃PO₄ ⇌ [VO(H₂PO₄)(H₃PO₄)(OH)(H₂O)₂]⁺ + H₂O. Its record lists a doubt.", "ωB97M-V": -0.9, "PBE0-D3(BJ)": -0.2, "r²SCAN-D4": -0.7}]}, {"quantity": "log₁₀ K of exchange, with no outer waters", "methods_and_checks": ["Single points in def2-TZVPD and SMD water, with any CCSD(T) in a local approximation (DLPNO) and near its basis limit, on B3LYP-D4's structures and vibrations of the lowest forms that a learned potential proposed, at 25 °C. Each species' form was chosen by ωB97M-V, allowing for outer waters, and so needn't be its lowest without them, or in another method. We found too few measured constants of this sort to check it. As a rough guide, this is the check of our binding constants. Against 553 binding constants that were measured, or follow from measured constants, ωB97M-V's values with no outer waters were 9.3 powers of ten off on average (185% of their mean size), with a mean error of +9.3.", {"for": ["n = 1"], "about": "The local approximation can err more for a metal's oxo ions than for other species. On seven such reactions it was within 0.04 eV of canonical CCSD(T) for four, and off by 1.0, 2.2 and 2.3 powers of ten for the rest, the last being for HMnO₄'s pKa with no outer waters, which it puts at −2.0 against the canonical −4.3 (about 50% off)."}], "members": [{"member": "n = 1", "note": "[VO₂(H₂O)₄]⁺ + H₃PO₄ ⇌ [VO₂(H₃PO₄)(H₂O)₃]⁺ + H₂O. Its record lists a doubt.", "ωB97M-V": 0.9, "PBE0-D3(BJ)": 1.7, "r²SCAN-D4": 1.5, "LC-ωPBE-D3(BJ)": 1.3}, {"member": "n = 2", "note": "[VO₂(H₃PO₄)(H₂O)₃]⁺ + H₃PO₄ ⇌ [VO(H₂PO₄)(H₃PO₄)(OH)(H₂O)₂]⁺ + H₂O. Its record lists a doubt.", "ωB97M-V": 3.9, "PBE0-D3(BJ)": 5.7, "r²SCAN-D4": 5.5, "LC-ωPBE-D3(BJ)": 4.9}]}, {"quantity": "the product's shortest bond from the centre to that ligand, in Å", "methods_and_checks": ["B3LYP-D4 in C-PCM water, with no outer waters. Each species' form was chosen by ωB97M-V, allowing for outer waters, and so needn't be its lowest without them, or in another method."], "members": [{"member": "n = 1", "note": "In [VO₂(H₃PO₄)(H₂O)₃]⁺.", "B3LYP-D4": 1.974}, {"member": "n = 2", "note": "In [VO(H₂PO₄)(H₃PO₄)(OH)(H₂O)₂]⁺.", "B3LYP-D4": 1.904}]}]}